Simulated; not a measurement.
{"material": "amorphous SiO₂/largely crystalline HfO₂ with an oxide layer of 75% Ti and 25% Hg", "family": "dipole layers between amorphous silica and largely crystalline hafnia", "design": {"dopant": "Ti", "codopant": "Hg", "share": 25}, "added_cations_1e14_per_cm2": {"Hg": 1.81, "Ti": 5.44}, "method": "Learned potentials made this structure. NEP89 quenched the two films, and PET-MAD relaxed them, and then, with every mass set to 25 u, melted the middle of the stack at 5000 K, held it at 3200 K for 4.5 ps, cooled it to 1400 K in 9 ps and then to 100 K, and relaxed it. r²SCAN at 500 eV (PAW, Γ point, dipole correction) then relaxed it for up to 12 steps, towards 0.12 eV/Å. Atoms tagged 0 stayed where the potentials put them, and those tagged 2 moved as one body. The undoped stacks' and crystalline oxides' values were calculated beforehand in the DFT code, with the same PAW files. A threshold shift is the vacuum step of a blank, which is the same stack with a layer of HfO₂, less this stack's.", "check_against_measurements": "This method missed its check: for six elements, differences between mean shifts were 0.32 V off, where 0.25 was allowed and predicting no change gives 0.44. That supports a large change's direction, and not its size. The other quantities are unchecked. No measured shift was compared for Hg. Measured with Ti alone, in other stacks: about +0.25 V for 1 nm of its oxide (Maeng et al., Applied Physics Letters 96, 082905, 2010).", "limits": "There is no silicon channel, gate metal or fixed charge, and the layer was put at the interface by hand. The potentials have no explicit long-range electrostatics. PET-MAD's energies favour large dipoles more than r²SCAN's do, so it probably exaggerates differences between layers. The slab's free faces can set its gap. The melt's height is fixed by an assumed volume for each oxide, which the added thickness mostly repeats.", "note": "This is one small glass. Its step scatters from glass to glass by 0.6 to 1.2 V, depending on the layer, so only the mean of many is a prediction. A state's shares are as the DFT code divides it among the atoms, and another division would give other shares.", "zero_of_the_shifts": "The blank only adds HfO₂ to HfO₂, which should shift nothing, yet its vacuum step lies 0.26 ± 0.05 V from that of the stack with no layer, for an unknown cause. So the zero of these shifts is unsure by about that much, and those from the blank were mostly more negative than the measured ones.", "threshold_shift_of_all_cells_V": {"mean": -0.39, "standard_error": 0.068, "cells": 112, "mean_from_the_stack_with_no_layer": -0.12}, "r2SCAN": {"vacuum_step_hafnia_less_silica_eV": -1.978, "slab_gap_eV": 2.259, "highest_filled_state_shares": {"Si": 0.04, "O": 0.95, "Hf": 0.0, "Ti": 0.01, "Hg": 0.01}, "lowest_empty_state_shares": {"Si": 0.01, "O": 0.49, "Hf": 0.03, "Ti": 0.04, "Hg": 0.42}, "threshold_shift_V": -0.114, "largest_force_left_eV_per_angstrom": 0.336, "dopants": {"Hg": {"effective_coordination_number": 3.56, "oxygen_bond_angstrom": 2.23, "share_of_its_oxygens_on_Si": 0.38, "share_of_its_oxygens_on_Hf": 0.62}, "Ti": {"effective_coordination_number": 4.06, "oxygen_bond_angstrom": 1.843, "share_of_its_oxygens_on_Si": 0.33, "share_of_its_oxygens_on_Hf": 0.48}}, "Si_O_Si_bridges": 45, "oxygens_on_one_Si": 7, "O_O_bonds": 0}, "structure_from_the_learned_potentials": {"cell_angstrom": [10.5, 10.5, 29.0], "elements": "Si O Si Si Si O O O O Si O O Si O O O O O Si O O Si O O Si Si O Si O Si O O O O Si O O Si O Si O O O Si Si O Si Si Si O Si O O O Si O O O O O O O O Si O O O O O Si O O O Hf Hf Hf Hf Hf Hf O Hf O Hf O O O O O Hf Hf O O O O Hf O O O Hf O O O O O Hf O O O O Hf Hf Hf Hf O O O O O O O O Hf O Hf O O O Hf O O O O Hf O O O O Hf O Hf O O Hf O Ti Ti O Ti O O O O Hg O O O Ti Ti O O Ti O O O Hg O", "tags": "1111011000111011111000110010011000100100011110010011110001100100001101111212212111112121222112222111121212112122121122111121122111221122222212221111111111111111111111", "positions_angstrom": [[8.95, 8.611, 12.058], [9.698, 10.06, 11.997], [6.125, 8.399, 11.65], [2.727, 7.922, 9.506], [8.864, 7.868, 6.454], [10.153, 2.063, 11.882], [2.087, 5.942, 13.236], [5.533, 2.681, 6.791], [7.373, 4.471, 6.151], [2.384, 2.802, 9.006], [2.451, 7.52, 11.072], [9.126, 3.923, 10.368], [4.618, 4.253, 11.857], [10.433, 10.126, 8.682], [5.279, 1.012, 13.281], [8.772, 1.097, 9.911], [9.008, 7.991, 10.528], [3.201, 1.624, 9.784], [7.834, 7.523, 9.507], [9.747, 3.645, 5.502], [7.304, 3.575, 8.595], [9.928, 2.061, 5.882], [6.008, 6.988, 12.361], [9.348, 7.544, 13.184], [4.35, 5.27, 8.911], [6.373, 3.944, 7.301], [3.421, 9.427, 9.564], [0.784, 9.171, 7.67], [3.167, 4.187, 8.792], [1.804, 4.403, 12.917], [0.555, 4.5, 11.906], [6.188, 0.344, 5.772], [8.029, 0.079, 7.618], [1.421, 7.861, 8.355], [10.487, 3.353, 10.972], [2.064, 2.247, 7.543], [4.922, 0.519, 8.125], [6.002, 1.481, 11.897], [10.311, 8.581, 6.533], [8.949, 4.845, 6.284], [3.718, 6.763, 8.99], [5.098, 6.697, 16.026], [7.422, 9.128, 12.271], [8.444, 4.592, 9.116], [4.221, 0.374, 9.563], [1.906, 10.106, 6.986], [2.13, 1.106, 6.41], [9.036, 0.957, 11.515], [5.07, 1.144, 6.625], [5.334, 5.141, 7.642], [4.8, 9.981, 13.679], [4.87, 9.288, 12.184], [5.446, 0.649, 10.603], [7.692, 5.923, 9.594], [7.746, 10.481, 6.012], [3.649, 1.097, 5.826], [9.071, 6.394, 5.778], [4.882, 5.05, 10.455], [5.64, 3.026, 11.728], [9.815, 1.931, 7.511], [0.899, 1.515, 5.411], [3.37, 10.326, 14.402], [9.45, 4.824, 7.841], [9.256, 0.728, 8.45], [8.181, 7.773, 7.938], [7.981, 8.925, 5.572], [3.058, 3.771, 12.04], [7.593, 1.342, 12.121], [8.751, 1.072, 5.295], [2.51, 7.405, 12.716], [6.428, 8.202, 10.037], [0.998, 3.011, 9.773], [5.363, 3.749, 19.85], [7.064, 9.138, 23.276], [5.268, 7.43, 18.11], [8.814, 6.554, 22.177], [5.311, 1.302, 22.175], [3.61, 4.866, 19.615], [5.312, 6.551, 22.178], [9.424, 2.196, 16.172], [7.078, 4.927, 19.565], [7.062, 3.492, 18.007], [8.82, 2.455, 18.332], [3.717, 3.478, 18.01], [1.811, 10.433, 23.646], [8.279, 10.423, 15.637], [0.067, 5.145, 21.698], [10.032, 9.327, 17.656], [0.063, 9.14, 23.277], [1.812, 6.552, 22.182], [0.059, 10.394, 21.693], [1.748, 0.983, 20.069], [1.84, 6.301, 20.033], [3.56, 10.39, 21.691], [0.063, 3.888, 23.279], [7.064, 2.415, 21.887], [1.81, 2.739, 23.702], [7.102, 6.375, 18.132], [8.798, 7.585, 18.12], [8.713, 8.972, 19.712], [8.875, 3.818, 19.798], [8.814, 7.989, 23.704], [0.083, 1.155, 18.118], [5.312, 10.43, 23.648], [7.023, 10.086, 19.593], [0.064, 7.671, 21.887], [0.678, 10.404, 15.224], [3.486, 6.164, 18.048], [8.81, 10.431, 23.652], [3.551, 10.042, 19.55], [8.814, 1.303, 22.176], [3.563, 9.138, 23.275], [10.471, 10.205, 19.56], [1.812, 7.992, 23.705], [5.386, 1.012, 19.999], [5.27, 6.283, 19.946], [7.064, 10.388, 21.691], [3.562, 7.664, 21.89], [5.353, 8.948, 19.766], [8.847, 6.301, 20.012], [6.746, 8.952, 17.63], [5.385, 2.226, 18.333], [0.062, 2.422, 21.884], [1.921, 2.302, 18.394], [1.738, 2.489, 16.413], [7.064, 7.665, 21.888], [8.81, 5.18, 23.648], [1.954, 7.525, 18.103], [8.843, 1.09, 20.035], [1.67, 9.015, 19.483], [5.313, 2.738, 23.701], [3.559, 5.138, 21.695], [0.091, 5.079, 19.551], [3.532, 1.009, 18.219], [7.06, 5.139, 21.693], [3.562, 2.415, 21.888], [5.31, 5.18, 23.651], [3.561, 3.887, 23.278], [8.814, 2.739, 23.704], [1.81, 1.304, 22.173], [1.814, 3.79, 19.758], [5.313, 7.99, 23.702], [7.063, 3.886, 23.276], [1.812, 5.182, 23.658], [6.606, 10.313, 16.26], [8.909, 6.497, 14.696], [1.445, 3.551, 14.227], [9.898, 0.241, 16.379], [0.086, 6.582, 18.131], [3.672, 8.729, 17.967], [3.785, 7.682, 13.714], [7.27, 0.929, 18.069], [3.61, 2.107, 15.171], [1.425, 8.498, 13.245], [0.039, 3.796, 17.844], [5.796, 9.405, 14.832], [0.213, 3.487, 15.827], [5.473, 6.519, 14.076], [9.906, 5.014, 15.258], [1.8, 7.956, 16.155], [1.944, 9.143, 14.832], [7.206, 6.017, 14.474], [4.858, 4.964, 13.319], [8.824, 7.507, 16.126], [4.171, 4.675, 15.998], [5.511, 1.328, 16.378]]}, "structure_after_r2SCAN": {"cell_angstrom": [10.5, 10.5, 29.0], "elements": "Si O Si Si Si O O O O Si O O Si O O O O O Si O O Si O O Si Si O Si O Si O O O O Si O O Si O Si O O O Si Si O Si Si Si O Si O O O Si O O O O O O O O Si O O O O O Si O O O Hf Hf Hf Hf Hf Hf O Hf O Hf O O O O O Hf Hf O O O O Hf O O O Hf O O O O O Hf O O O O Hf Hf Hf Hf O O O O O O O O Hf O Hf O O O Hf O O O O Hf O O O O Hf O Hf O O Hf O Ti Ti O Ti O O O O Hg O O O Ti Ti O O Ti O O O Hg O", "tags": "1111011000111011111000110010011000100100011110010011110001100100001101111212212111112121222112222111121212112122121122111121122111221122222212221111111111111111111111", "positions_angstrom": [[8.889, 8.63, 11.971], [9.637, 10.066, 11.974], [6.069, 8.392, 11.491], [2.728, 7.942, 9.436], [8.864, 7.868, 6.454], [10.091, 2.079, 11.927], [2.258, 5.987, 13.144], [5.533, 2.681, 6.791], [7.373, 4.471, 6.151], [2.384, 2.802, 9.006], [2.403, 7.537, 10.98], [9.168, 3.964, 10.382], [4.669, 4.206, 11.784], [10.433, 10.126, 8.682], [5.088, 0.817, 13.174], [8.764, 1.129, 9.912], [8.989, 8.016, 10.461], [3.203, 1.625, 9.79], [7.824, 7.496, 9.464], [9.747, 3.645, 5.502], [7.304, 3.575, 8.595], [9.928, 2.061, 5.882], [5.932, 6.977, 12.224], [9.271, 7.516, 13.061], [4.35, 5.27, 8.911], [6.373, 3.944, 7.301], [3.402, 9.441, 9.509], [0.784, 9.171, 7.67], [3.167, 4.187, 8.792], [1.954, 4.448, 12.84], [0.571, 4.448, 12.026], [6.188, 0.344, 5.772], [8.029, 0.079, 7.618], [1.421, 7.861, 8.355], [10.496, 3.35, 11.013], [2.064, 2.247, 7.543], [4.922, 0.519, 8.125], [5.944, 1.381, 11.906], [10.311, 8.581, 6.533], [8.949, 4.845, 6.284], [3.718, 6.763, 8.99], [5.01, 6.745, 15.742], [7.344, 9.09, 12.185], [8.454, 4.581, 9.115], [4.216, 0.376, 9.543], [1.906, 10.106, 6.986], [2.13, 1.106, 6.41], [8.98, 0.975, 11.516], [5.07, 1.144, 6.625], [5.334, 5.141, 7.642], [4.496, 9.706, 13.49], [4.777, 9.246, 11.913], [5.479, 0.646, 10.537], [7.697, 5.906, 9.609], [7.746, 10.481, 6.012], [3.649, 1.097, 5.826], [9.071, 6.394, 5.778], [4.972, 5.013, 10.41], [5.643, 2.949, 11.778], [9.815, 1.931, 7.511], [0.899, 1.515, 5.411], [3.114, 10.314, 14.206], [9.45, 4.824, 7.841], [9.256, 0.728, 8.45], [8.181, 7.773, 7.938], [7.981, 8.925, 5.572], [3.09, 3.79, 11.864], [7.539, 1.278, 12.171], [8.751, 1.072, 5.295], [2.453, 7.477, 12.589], [6.403, 8.178, 9.912], [1.02, 3.013, 9.829], [5.123, 3.825, 19.492], [6.892, 9.209, 22.996], [5.116, 7.594, 17.964], [8.642, 6.625, 21.897], [5.14, 1.373, 21.894], [3.419, 4.967, 19.351], [5.14, 6.623, 21.898], [9.213, 2.285, 15.934], [6.908, 5.015, 19.283], [6.88, 3.608, 17.723], [8.602, 2.507, 18.04], [3.512, 3.595, 17.52], [1.639, 10.504, 23.365], [8.05, 10.476, 15.377], [-0.105, 5.216, 21.418], [9.819, 9.405, 17.38], [-0.109, 9.212, 22.996], [1.64, 6.623, 21.901], [-0.113, 10.466, 21.412], [1.569, 1.058, 19.781], [1.68, 6.375, 19.762], [3.389, 10.461, 21.41], [-0.109, 3.96, 22.998], [6.892, 2.486, 21.606], [1.638, 2.81, 23.422], [6.908, 6.49, 17.893], [8.645, 7.643, 17.872], [8.528, 9.044, 19.456], [8.736, 3.902, 19.453], [8.642, 8.061, 23.424], [-0.144, 1.227, 17.892], [5.14, 10.502, 23.367], [6.86, 10.194, 19.319], [-0.108, 7.742, 21.606], [0.338, 10.433, 14.862], [3.349, 6.322, 17.828], [8.639, 10.502, 23.371], [3.372, 10.15, 19.297], [8.642, 1.374, 21.896], [3.391, 9.209, 22.995], [10.265, 10.265, 19.302], [1.64, 8.063, 23.425], [5.23, 1.095, 19.712], [5.11, 6.362, 19.709], [6.893, 10.459, 21.411], [3.39, 7.736, 21.609], [5.183, 9.026, 19.535], [8.677, 6.362, 19.724], [6.568, 9.077, 17.386], [5.216, 2.298, 18.026], [-0.11, 2.494, 21.604], [1.703, 2.324, 18.116], [1.48, 2.186, 16.128], [6.892, 7.736, 21.607], [8.638, 5.252, 23.368], [1.785, 7.636, 17.861], [8.613, 1.157, 19.744], [1.482, 9.115, 19.215], [5.141, 2.81, 23.421], [3.387, 5.209, 21.415], [-0.056, 5.148, 19.282], [3.381, 1.146, 17.998], [6.888, 5.21, 21.413], [3.39, 2.487, 21.607], [5.139, 5.251, 23.37], [3.389, 3.958, 22.998], [8.642, 2.81, 23.424], [1.638, 1.375, 21.893], [1.693, 3.852, 19.458], [5.141, 8.061, 23.421], [6.891, 3.958, 22.996], [1.64, 5.253, 23.377], [6.366, 10.374, 15.956], [8.904, 6.41, 14.488], [1.857, 3.627, 14.242], [9.672, 0.317, 16.106], [-0.065, 6.652, 17.895], [3.501, 8.86, 17.713], [3.691, 7.973, 13.564], [7.039, 1.062, 17.773], [3.425, 2.025, 14.824], [1.23, 8.433, 13.056], [0.007, 3.854, 17.534], [5.578, 9.316, 14.685], [0.145, 3.444, 15.658], [5.567, 6.448, 13.916], [10.019, 4.977, 14.908], [1.57, 8.03, 15.935], [1.655, 9.208, 14.6], [7.212, 5.822, 14.29], [4.839, 4.903, 13.269], [8.716, 7.434, 15.895], [4.129, 4.899, 15.995], [5.242, 1.418, 16.057]]}, "run_times": ["melt and quench of 2 cells with the learned potential PET-MAD, 64 runs (166 atoms): 3,304 to 5,383 s each on 4 vCPUs (AMD EPYC, Intel Xeon).", "r²SCAN relaxation, 123 runs (166 atoms): 114 to 1,283 s each on 16 vCPUs (AMD EPYC, Intel Xeon).", "HSE06 single point, 4 runs (166 atoms): 434 to 530 s each on 16 vCPUs (AMD EPYC)."]}